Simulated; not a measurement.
{"film": "amorphous In–Ga oxide (In:Ga = 1:2)", "defect": "an oxygen vacancy", "method": "Plane-wave PAW DFT in VASP 6.6.1, with the potentials In_d, Ga_d_GW, Zn, O and H, at 450 eV, in a periodic amorphous cell of about 72 metal atoms, made self-consistent at the one k-point (¼, ¼, ¼). Each run begins with a rough one in PBEsol, which in a charged cell gives a BRMIX warning, as it starts from neutral atoms. Every run is a single point at a structure that r²SCAN relaxed in our DFT code, in a cell that a learned potential had quenched. A defect's structure is a minimum from a search about one site. It needn't be the lowest there, nor its charge the stable one. The cell has one defect for about 100 O, and a uniform background cancels any charge. Its O are matched to the perfect film's by the least movement, which also names any vacant site, and a distance from the defect is from the nearest of that site and its H. r²SCAN and LAK are meta-GGAs, and HSE06 is a screened hybrid. A hyperfine coupling, as ESR or ENDOR sees it, is between the cell's one unpaired electron and a nucleus, with the atoms at rest, scalar relativity and no spin–orbit coupling. It has an isotropic (Fermi contact) part and a dipolar one, and its principal values include both. The core's polarisation is included for O, and left out for the metals. The nuclear g-factors are 5.586 for ¹H, −0.758 for ¹⁷O, 1.231 for ¹¹⁵In, 1.344 for ⁶⁹Ga and 0.350 for ⁶⁷Zn, from PySCF's table. An atom's spin is that within its own sphere, so the atoms' spins add up to less than one, and H's small sphere holds only about 37% of a neutral H atom's. The spread is the share of the atoms over which the spin lies, by the participation ratio of their spins' sizes. The pattern's standard deviation is that in field of all the ESR lines together, resolved splittings included, from the couplings of all the cell's In, Ga and H, taken as those isotopes, over all directions, at a g of 2 and in a much greater field. It isn't one line's width, and where one nucleus gives most of it, ESR may see separate lines. In, Ga and Zn count as bonded to O within 2.65, 2.35 and 2.5 Å, and to H within 2.45, 2.2 and 2.25, and H to O within 1.3.", "film's_making": "The film is modelled by 8 cubic, periodic and stoichiometric cells of 180 atoms, with no surface and no hydrogen of their own. A learned potential cooled each from a melt, at 10 K/ps from 1,900 to 700 K, at no pressure. r²SCAN relaxed the cells to zero pressure, though a cube keeps a shear stress of about 1 GPa, and aged them: it put a vacancy (neutral, and +2) or a proton at each O, or a hydride beside each metal atom, relaxed, undid that and relaxed again, and kept any form that was over 0.04 eV lower with no O–O or metal–metal bond. A wider search can still find lower ones. A sputtered or ALD film isn't made so, and its structure may differ.", "known_errors": "Such a form is almost never the stable one, and many sites have none. Of about 2,100, 99% lay over the mean of the two neighbouring charges in HSE06, and a neutral H atom by 1.7 to 3.2 eV. In eight small radicals in r²SCAN, each element's largest principal values were on average within 3% of those of PySCF with all electrons. In another, whose spin lies in a p orbital of O, r²SCAN's isotropic part there was 50% too large, and HSE06's 4%. At a Zn with spin in its d shell, the core's term that is left out can exceed the isotropic coupling. In six defects' cells in r²SCAN, four k-points moved the largest isotropic coupling by at most 3%, though in three the gap closed, so a larger cell, which wasn't tried, might not hold the electron so. LAK's and HSE06's values are at r²SCAN's structure, and would differ at their own. No second code has repeated a film.", "lab_check": "Against the largest principal values at ten nuclei, of interstitial Zn in ZnSe, H in CaF₂, muonium in MgO and the radicals ZnH, GaO and InO, HSE06's median miss was 5%, with eight within 30%, which passes our bars of 15% and three quarters. r²SCAN's was 5%, and LAK's 6%. But the only Ga and In among them, in GaO and InO, were 46 and 68% too small in HSE06, 30 and 44% in r²SCAN, and 10 and 12% in LAK. We found no measured coupling of a vacancy, or in a film.", "series": "Hyperfine couplings: oxygen vacancies in amorphous In–Ga oxide (In:Ga = 1:2)", "cell": {"name": "cell 3, site 99", "atoms_with_no_defect": "In24 Ga48 O108", "side_Å": 12.97, "film's_density_g/cm³": 5.82}, "charge": "+1", "metals_about_the_vacant_site_in_the_perfect_film": "Ga3", "atoms_within_4_Å_of_the_defect_or_described_below,_by_their_numbers_in_this_cell,_xyz_in_Å": "the vacant site: 0.00 0.00 0.00; O 72: -1.24 1.02 -0.27; Ga 62: 1.14 -1.47 -0.43; Ga 30: 0.39 1.93 0.01; Ga 59: -2.28 0.31 1.08; O 173: -1.18 -0.39 2.38; O 78: 0.22 -2.07 -1.93; O 138: 2.81 -0.69 -0.86; O 152: 2.27 2.01 0.14; O 168: 0.12 2.52 1.70; O 75: 2.25 -0.04 2.10; In 3: 0.48 0.95 3.00; O 156: 0.17 2.89 -1.54; Ga 61: 3.23 0.43 0.56; O 109: -1.48 -2.96 0.22; O 136: -0.61 0.73 -3.21; In 7: -1.78 2.01 -2.08; O 132: 1.55 -3.05 0.44; O 139: -3.40 -0.95 0.26; Ga 58: -1.55 -2.85 -1.66; O 106: -2.88 1.84 2.06; In 4: 2.97 3.68 1.21", "about_this_form": ["In r²SCAN this form's highest filled level lies over the conduction edge or within 0.6 eV of it, so in a larger cell the band may take its electrons."], "electrons": "one more than O²⁻, OH⁻, H⁻ and H₂ need", "spin's_spread": {"r²SCAN": 0.032, "LAK": 0.03, "HSE06": 0.025}, "atom_with_the_most_spin_in_its_sphere": {"r²SCAN": "Ga 62", "LAK": "Ga 62", "HSE06": "Ga 62"}, "nuclei,_which_are_any_H_and_the_atoms_with_the_most_spin_or_contact_density": [{"nucleus": "⁶⁹Ga of atom 62", "neighbours": "O at 1.85, 1.86 and 1.89 Å; nearest metal Ga at 2.99 Å", "from_the_defect_Å": 1.91, "in_the_perfect_film": "O at 1.85, 1.85, 1.85 and 1.88 Å; nearest metal Ga at 3.08 Å", "moved_from_there_Å": 0.11, "spin_in_s,_p_and_d": {"r²SCAN": "0.136 0.106 0.001", "LAK": "0.144 0.107 0.000", "HSE06": "0.145 0.111 0.005"}, "isotropic_coupling_MHz": {"r²SCAN": 2688, "LAK": 2871, "HSE06": 2835}, "principal_values_MHz": {"r²SCAN": [2621, 2622, 2820], "LAK": [2798, 2799, 3017], "HSE06": [2764, 2765, 2976]}}, {"nucleus": "¹⁷O of atom 138", "neighbours_(and_how_many_O_each_metal_has)": "Ga at 1.86 Å (5 O), Ga at 1.89 Å (3 O), Ga at 1.99 Å (5 O)", "from_the_defect_Å": 3.02, "in_the_perfect_film": "Ga at 1.85 Å (4 O), Ga at 1.86 Å (5 O), Ga at 1.99 Å (5 O)", "moved_from_there_Å": 0.1, "spin_in_s,_p_and_d": {"r²SCAN": "0.007 0.051 0.000", "LAK": "0.007 0.056 0.000", "HSE06": "0.008 0.052 0.000"}, "isotropic_coupling_MHz": {"r²SCAN": -64.6, "LAK": -67.9, "HSE06": -70.3}, "principal_values_MHz": {"r²SCAN": [-53.9, -54.3, -85.5], "LAK": [-57.1, -57.3, -89.3], "HSE06": [-58.9, -59.5, -92.5]}}, {"nucleus": "¹⁷O of atom 78", "neighbours_(and_how_many_O_each_metal_has)": "Ga at 1.86 Å (4 O), Ga at 1.86 Å (3 O), Ga at 1.95 Å (5 O)", "from_the_defect_Å": 2.84, "in_the_perfect_film": "Ga at 1.85 Å (4 O), Ga at 1.86 Å (4 O), Ga at 1.95 Å (5 O)", "moved_from_there_Å": 0.07, "spin_in_s,_p_and_d": {"r²SCAN": "0.007 0.034 0.000", "LAK": "0.007 0.039 0.000", "HSE06": "0.007 0.035 0.000"}, "isotropic_coupling_MHz": {"r²SCAN": -61.8, "LAK": -63.8, "HSE06": -64.6}, "principal_values_MHz": {"r²SCAN": [-54.5, -54.6, -76.2], "LAK": [-56.1, -56.1, -79.1], "HSE06": [-57.0, -57.2, -79.6]}}, {"nucleus": "⁶⁹Ga of atom 30", "neighbours": "O at 1.81, 1.84, 1.88 and 1.89 Å; nearest metal In at 3.01 Å", "from_the_defect_Å": 1.97, "in_the_perfect_film": "O at 1.79, 1.83, 1.88 and 1.91 Å; nearest metal Ga at 3.04 Å", "moved_from_there_Å": 0.16, "spin_in_s,_p_and_d": {"r²SCAN": "0.006 0.006 0.004", "LAK": "0.005 0.004 0.004", "HSE06": "0.006 0.007 0.004"}, "isotropic_coupling_MHz": {"r²SCAN": 125, "LAK": 102, "HSE06": 120}, "principal_values_MHz": {"r²SCAN": [119, 120, 137], "LAK": [96, 97, 114], "HSE06": [113, 114, 133]}}, {"nucleus": "¹¹⁵In of atom 4", "neighbours": "O at 2.10, 2.11, 2.13, 2.26, 2.31 and 2.34 Å; nearest metal Ga at 3.09 Å", "from_the_defect_Å": 4.88, "in_the_perfect_film": "O at 2.08, 2.08, 2.13, 2.28, 2.29 and 2.33 Å; nearest metal Ga at 3.06 Å", "moved_from_there_Å": 0.08, "spin_in_s,_p_and_d": {"r²SCAN": "0.003 0.001 0.000", "LAK": "0.003 0.001 0.000", "HSE06": "0.003 0.001 0.000"}, "isotropic_coupling_MHz": {"r²SCAN": 104, "LAK": 84, "HSE06": 96}, "principal_values_MHz": {"r²SCAN": [102, 103, 106], "LAK": [83, 83, 87], "HSE06": [95, 95, 99]}}, {"nucleus": "¹¹⁵In of atom 7", "neighbours": "O at 2.07, 2.09, 2.13, 2.13, 2.21 and 2.53 Å; nearest metal Ga at 3.01 Å", "from_the_defect_Å": 3.4, "in_the_perfect_film": "O at 2.06, 2.08, 2.10, 2.13 and 2.21 Å; nearest metal Ga at 3.11 Å", "moved_from_there_Å": 0.09, "spin_in_s,_p_and_d": {"r²SCAN": "0.003 0.001 0.000", "LAK": "0.003 0.001 0.000", "HSE06": "0.003 0.001 0.000"}, "isotropic_coupling_MHz": {"r²SCAN": 102, "LAK": 81, "HSE06": 90}, "principal_values_MHz": {"r²SCAN": [100, 101, 105], "LAK": [80, 80, 84], "HSE06": [88, 89, 93]}}], "ESR_pattern's_standard_deviation_mT": {"whole": {"r²SCAN": 110.2, "LAK": 116.3, "HSE06": 114.9}, "without_the_nucleus_that_adds_most": {"r²SCAN": 24.7, "LAK": 18.6, "HSE06": 19.3}}, "run_times": ["r²SCAN single point with spin, and hyperfine couplings, in VASP (179 atoms): 1,634 s on 16 vCPUs (Intel Xeon).", "LAK single point with spin, and hyperfine couplings, in VASP (179 atoms): 2,615 s on 16 vCPUs (AMD EPYC).", "HSE06 single point with spin, and hyperfine couplings, in VASP (179 atoms): 3,053 s on 32 vCPUs (Intel Xeon)."]}